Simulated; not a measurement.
{"formula": "Hf4MoGe3", "space_group": "I4/mcm", "property": "optical response and colour of a metal", "method": {"name": "r²SCAN", "program": "dft", "known_error": "In our tests on 21 metals, its reflectance near 633 nm missed the measured one by 4 percentage points in the median, but by 19 to 28 in copper, TiN and AuAl₂, and in an earlier test by 38 in VN."}, "notes": ["The spectrum is that of independent particles, without local fields or spin–orbit coupling. The free electrons' damping isn't calculated, but taken as 0.1 eV. The transitions between bands are smeared by 0.1 eV, and their lifetimes, which would smooth peaks and dips, are left out.", "A reflectance is a flat surface's at normal incidence, and the colour is that of its mirror reflection in daylight. They and ε are means over polarisations. The film is free-standing and has that mean ε, and the sunlight is AM1.5G. The sphere is far smaller than the wavelength, and a value for a range is a mean over photon energy. The dip is the lowest clear local minimum from 390 to 750 nm, and its place is only rough.", "The lowest plasmon is taken as the first energy at which ε₁ rises through zero with an ε₂ under 2, or under 5 if that zero is sharp. The strongest peak of energy loss can lie far higher. Over 8 eV ε₁ often grazes zero, so the plasmon can be many eV wide, and another zero could have counted. Its energy hasn't been tested against measurement."], "values": {"unscreened_plasma_energy_of_free_electrons_eV": 2.84, "least_unscreened_plasma_energy_over_polarisations_eV": 2.52, "polarisation_of_plasmon_and_onset": "along c", "lowest_plasmon_eV": 19.18, "interband_onset_eV": null, "reflectance_percent": {"450 nm": 43, "550 nm": 46, "633 nm": 48, "650 nm": 49}, "permittivity_at_633_nm": {"ε1": 3.5, "ε2": 17}, "dip_in_reflectance": {"wavelength_nm": 510, "reflectance_percent": 42}, "interband_ε2": {"0.5 eV": 60, "0.75 eV": 45, "1 eV": 35, "1.25 eV": 30, "1.5 eV": 23, "2 eV": 17, "3 eV": 16, "5 eV": 10}, "colour_CIELAB": {"L*": 73, "a*": 2, "b*": 3, "C*": 3}, "sunlight_absorbed_by_an_opaque_piece_percent": 47, "daylight_through_a_10_nm_film_percent": 28, "width_of_hyperbolic_range_eV": 0.0, "absorption_of_a_small_sphere_in_water_um2_per_um3": {"400 to 700 nm": 13, "700 to 1350 nm": 5.3}, "mean_interband_ε2_from_800_to_2500_nm": 37}, "structure": {"cell": {"a": 10.418, "c": 5.271}, "sites": [["Hf", "16k", 0.0787, 0.22, 0], ["Mo", "4b", 0, 0.5, 0.25], ["Ge", "4a", 0, 0, 0.25], ["Ge", "8h", 0.1576, 0.6576, 0]], "relaxed_in": "r²SCAN", "starting_structure": "a calculated one from the Alexandria database"}, "ground_state": {"method": "r²SCAN", "program": "dft", "energy_above_hull_meV_per_atom": 56, "magnetic_order": "none"}, "notes_on_the_results": {"notes": ["The free electrons' plasma energy is 2.84 eV (2.5 across c and 3.4 along c). The plasmon is given for light polarised along c, where the crystal conducts best. That polarisation's ε₁ first rises through zero at 1.92 eV, but with an ε₂ of 14 that is too damped to count as a plasmon. The lowest zero that is sharp, or has little loss, is the plasmon at 19.18 eV.", "Up to 8 eV, the mean ε₂ of the transitions between bands has a local peak of 17 at 3.6 eV. For light polarised along c, the ε₂ of the transitions between bands is already over 1 at 0.3 eV, the lowest energy that is looked at, so no onset is given. A clear window, in which it stays under 1 just above the plasmon, is looked for only where the plasmon lies under 5 eV.", "At 633 nm, depending on the polarisation, it reflects 49% across c and 46% along c, a contrast of 3 points.", "The absorption of a small sphere of it in water has no strong, clear peak between 0.5 and 5 eV, but rises to 44 μm² per μm³ by 5 eV. The sphere's plasmon needs ε₁ near −3.5 and a small ε₂.", "From 0.42 eV to 1.92 eV, ε₁ is negative for one polarisation and positive for another, and that is the widest of several such stretches. But to count as hyperbolic it has to be larger in size than ε₂ in both, and no such range is 0.05 eV wide. Within that stretch it comes nearest at 0.64 eV, where ε is 11 + 50i across c and −24 + 59i along c."]}, "run_times": {"this_property": ["r²SCAN single point with independent-particle optics (16 atoms, 256 k-points, 128-point k-mesh for the optics, 296 bands, k·p interpolation between the k-points): 7.6 min on 4 vCPUs (Intel Xeon)."]}}